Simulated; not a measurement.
{"formula": "LaScPd6", "space_group": "P4/mmm", "property": "orbital make-up of the electronic states", "method": {"name": "r²SCAN, with Löwdin's projections of the states", "program": "our DFT code", "known_error": "In our tests on 61 crystals, our DFT code and VASP agreed within 0.05 eV on a centre and 1 point on a share nine times in ten, but another choice of orbitals often changes a share by 10 to 60% of itself, and typically moves a centre by 0.1 eV, or by 0.3 for an early metal's d and 0.7 for a metal's p."}, "notes": ["Our DFT code projects the states on free atoms' orbitals, made orthogonal by Löwdin's method, and our own script averages over energy, so counts and shares are approximate.", "A shell's centre is the mean energy of the middle 80% of its filled states, over all its element's atoms, and its marks are the means around their 10% and 90% points. Its count includes its share of the bonds, so a formally empty shell has one too.", "Energies are from the Fermi level, and states are counted down to −12 eV, or −17 for La 5d and Sc 3d. A shell may have gaps between its marks, so its centre is a mean and needn't be a level. Weight in a distant band can pull a mark far out, and the centre too.", "Densities of states are of both spins, and are converged to about 5%, except beside narrow peaks and in dips. Those at the Fermi level are averaged over about 0.1 eV, so beside a steep edge they take in its tail.", "The d shells of La and Sc are wide enough to take in part of the neighbours' states, so their weight in the filled states and at the Fermi level can be too high.", "The f shell of La is empty in the free atom, so its count is mixed in from other states, and its weight in the filled states and at the Fermi level depends much on the projection."], "caution": "Some of these results are doubtful; see the notes after them.", "values": {"filled_shells": {"La 5d": {"electrons_per_atom": 2.2, "centre_eV": -2.92, "lower_mark_eV": -4.5, "upper_mark_eV": -0.6}, "La 4f": {"electrons_per_atom": 0.3, "centre_eV": -2.44, "lower_mark_eV": -3.9, "upper_mark_eV": -0.9}, "Sc 3d": {"electrons_per_atom": 1.6, "centre_eV": -2.64, "lower_mark_eV": -4.3, "upper_mark_eV": -0.5}, "Pd 4d": {"electrons_per_atom": 9.3, "centre_eV": -2.67, "lower_mark_eV": -4.2, "upper_mark_eV": -1.0}}, "states_at_the_fermi_level_per_eV_per_atom": 0.29, "mean_states_per_eV_per_atom_in_ranges_from_the_fermi_level": {"−1.5 to 0 eV": 0.96, "−0.3 to 0 eV": 0.49, "0 to 0.3 eV": 0.24, "0 to 1.5 eV": 0.15}, "shares_at_the_fermi_level_percent": {"Pd 4d": 24, "La 5d": 19, "Sc 3d": 14, "La 4f": 1, "the rest": 42}, "states_at_the_fermi_level_per_eV_per_atom_of_its_element": {"La 5d": 0.43, "La 4f": 0.031, "Sc 3d": 0.31, "Pd 4d": 0.093}}, "structure": {"cell": {"a": 4.106, "c": 8.115}, "sites": [["La", "1a", 0, 0, 0], ["Sc", "1b", 0, 0, 0.5], ["Pd", "1c", 0.5, 0.5, 0], ["Pd", "1d", 0.5, 0.5, 0.5], ["Pd", "4i", 0, 0.5, 0.2666]], "relaxed_in": "r²SCAN", "starting_structure": "a calculated one from the Alexandria database"}, "ground_state": {"method": "r²SCAN", "program": "our DFT code", "energy_above_hull_meV_per_atom": 9, "magnetic_order": "none"}, "notes_on_the_results": {"notes": ["Within 1.5 eV of the Fermi level the density of states, per eV and atom and averaged over about 0.1 eV, is highest (1.68) at the lower end of that range. Within 1.5 eV of the Fermi level it is lowest (0.074) at +1.40 eV.", "The rest of the states lies in shells that aren't named, such as most elements' outer s, or in no orbital, as between the atoms. At the Fermi level it is so large that the named shells are a poor description. Most metals' empty p shells aren't projected on, so their neighbours' counts and shares take in part of that weight."]}, "run_times": {"this_property": ["Our DFT code, r²SCAN single point with density of states (8 atoms, 405 k-points, 2,048-point k-mesh for the density of states): 18 s on 16 vCPUs (AMD EPYC)."]}}